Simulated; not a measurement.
{"formula": "NdTbCu2O2Se2", "space_group": "P4mm", "property": "band gap", "method": {"name": "HSE06, without phonons or spin–orbit coupling", "program": "our DFT code", "known_error": "In our tests on 80 compounds of Cu or Ag, HSE06 missed the measured gap by 0.35 eV on average, and was usually too narrow."}, "notes": ["Real 4f levels can lie within the gap, and absorb light below it.", "The remaining notes are on the crystal's structure and ground state.", "Nd and Tb are calculated as trivalent, with their 4f electrons held in the core, so those moments and levels are left out. Their PAW files are pslibrary's, regenerated with an added f projector that was set by agreement with VASP."], "values": {"band_gap_eV": 2.42, "gap_type": "direct", "valence_top_at": "Γ", "conduction_bottom_at": "Γ", "least_direct_gap_eV": 2.42}, "structure": {"cell": {"a": 3.939, "c": 8.757}, "sites": [["Nd", "1a", 0, 0, 0], ["Tb", "1b", 0.5, 0.5, 0.2669], ["Cu", "2c", 0.5, 0, 0.6331], ["O", "2c", 0.5, 0, 0.1427], ["Se", "1a", 0, 0, 0.4589], ["Se", "1b", 0.5, 0.5, 0.8115]], "relaxed_in": "r²SCAN", "starting_structure": "a calculated one from the Open Quantum Materials Database"}, "ground_state": {"method": "r²SCAN", "program": "our DFT code", "energy_above_hull_meV_per_atom": 7, "band_gap_eV": 1.75, "magnetic_order_without_4f_moments": "none"}, "notes_on_the_results": {"notes": ["The remaining notes are on the crystal's structure and ground state.", "r²SCAN binds monovalent Cu in oxides too weakly against divalent Cu and the metal, by about 0.1 eV for each Cu atom in our test against measurement. So it makes Cu₂O unstable against CuO and Cu, though the real one is stable. Tb's filled 4f level can really lie above the anions' bands, and narrow the gap greatly. Tb₂O₃'s measured optical gap is 3.8 eV (quoted by Gillen et al., arXiv:1208.0503), while in our test HSE06 gave 5.1 with Tb's 4f shell frozen."]}, "run_times": {"this_property": ["Our DFT code, HSE06 single point with band energies (8 atoms, 64 k-points, bands at 1 k-point): 55 s on 16 vCPUs (Intel Xeon)."]}}